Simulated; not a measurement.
{"formula": "Y4Mg3Co", "space_group": "P4/mmm", "property": "plasma frequency and Fermi velocity", "method": {"name": "r²SCAN", "program": "The DFT code and BoltzTraP2 26.3.1", "known_error": "In our tests on 28 metals, its plasma frequencies missed the measured ones by 13% in the median and were mostly too high, most of all in the magnets Fe and FeSn, at 1.7 and 2.6 times the measured."}, "notes": ["BoltzTraP2 interpolated the bands from 266 irreducible k-points. The sums over the Fermi surface are at 300 K, without spin–orbit coupling. The plasma frequency is Drude's, unscreened. All electrons are taken to have one mean free path λ, which isn't calculated. Correlations that make electrons heavier are left out.", "These are the figures of the magnetic order that is given, and can change much with that order.", "The remaining notes are on the crystal's structure and ground state.", "r²SCAN puts the magnetic metals Cr, Fe and Co too low in energy beside many of their compounds, so one that has been made can seem unstable, most of all where that element is among its competing phases.", "r²SCAN can give a metal moments that are too large, or that the real one lacks, and can choose the wrong order."], "values": {"plasma_frequency_eV": 3.09, "rms_fermi_velocity_1e5_m_per_s": 3.69, "resistivity_times_mean_free_path_1e-16_ohm_m2": 21.7, "lowest_plasma_frequency_eV": 2.3, "highest_plasma_frequency_eV": 3.41, "resistivity_times_mean_free_path_along_best_axis_1e-16_ohm_m2": 18.6, "resistivity_times_mean_free_path_along_worst_axis_1e-16_ohm_m2": 33.2, "spin_polarisation_of_current_percent": 34}, "structure": {"cell": {"a": 3.533, "c": 16.478}, "sites": [["Y", "2g", 0, 0, 0.1317], ["Y", "2g", 0, 0, 0.4022], ["Mg", "1c", 0.5, 0.5, 0], ["Mg", "2h", 0.5, 0.5, 0.2642], ["Co", "1d", 0.5, 0.5, 0.5]], "relaxed_in": "r²SCAN", "starting_structure": "a calculated one from the Alexandria database"}, "ground_state": {"method": "r²SCAN", "program": "dft", "energy_above_hull_meV_per_atom": 6, "magnetic_order": "ferrimagnetic"}, "notes_on_the_results": {"notes": ["The plasma frequency is 3.41 eV in the ab plane and 2.30 along c, with a root mean square of 3.09.", "The resistivity times λ is 18.6 × 10⁻¹⁶ Ω m² in the ab plane and 33.2 along c, with a harmonic mean of 21.7.", "The mean plasma frequency is 2.52 eV for the majority spin and 1.78 eV for the minority spin, which add in squares. In these sums the two spins have 0.35 and 0.34 states per eV and atom, with root-mean-square velocities of 4.24 and 3.03 × 10⁵ m/s. With one relaxation time, the current's spin polarisation is 34%, in favour of the majority spin."]}, "run_times": {"this_property": ["r²SCAN single point with band energies, 5 runs (8 atoms, 784 k-points, spin-polarised): from 21 s (bands at 56 k-points) to 36 s (bands at 320 k-points) on 16 vCPUs (AMD EPYC), summing to 2.4 min.", "BoltzTraP2, band interpolation and Boltzmann transport, 3 runs (8 atoms, 13 bands): from 5 s (112 irreducible k-points) to 6 s (266 irreducible k-points) on 4 vCPUs (AMD EPYC), summing to 17 s.", "Together these used 39 vCPU-minutes."]}}